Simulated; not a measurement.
{"formula": "CsNpO2(CO3)", "space_group": "P6_3/mmc", "property": "Mössbauer parameters", "of": {"nucleus": "237Np"}, "method": {"name": "r²SCAN", "program": "dft", "known_error": "In our tests its isomer shifts missed 6 measured ones by 6 mm/s on average, of a range of 92."}, "notes": ["The parameters are for atoms at rest. They are calculated with harder PAW data than usual. Velocities are for the γ ray of 59.54 keV. They are calculated without the U, on the structure and in the magnetic order that r²SCAN+U gave. The coupling is eQVzz, for the ground level's tabulated quadrupole moment Q of +3886 mb (Stone, IAEA, INDC(NDS)-0833, 2021).", "The isomer shift is against NpAl₂, from the density at the nucleus by a straight line that is fitted to the measured shifts of 6 sites. So few sites, of which only one is in a metal, make the known error itself unsure. The one of Np(VI) was missed by 16 mm/s when it was left out of the fit. We haven't compared this nucleus's calculated couplings with measured ones.", "Spin–orbit coupling is left out, which can move the gradients at and beside Np. In our tests it moved some heavy elements' by next to nothing, and Bi's in Bi₂Se₃ by over half.", "The gradients are those of the magnetic state, whose order, uneven filling of the orbitals or slight distortion can give a site a gradient or an asymmetry that the structure's symmetry forbids.", "The remaining notes are on the crystal's structure and ground state.", "The ground state's moments on neptunium are the spins alone, without the orbital moments that spin–orbit coupling brings. The real moments on neptunium, and their order, may be quite different, or they may vanish.", "r²SCAN+U can choose the wrong magnetic order, or give one to a crystal that really has none."], "caution": "The crystal's structure or ground state is in some doubt; see the notes after the results.", "values": {"sites": {"Np": {"isomer_shift_mm_per_s": -17, "quadrupole_coupling_mm_per_s": null}}}, "structure": {"cell": {"a": 5.136, "c": 12.129}, "sites": [["Cs", "2a", 0, 0, 0], ["Np", "2c", "1/3", "2/3", 0.25], ["C", "2d", "1/3", "2/3", 0.75], ["O", "4f", "1/3", "2/3", 0.0999], ["O", "6h", 0.811, 0.622, 0.25]], "relaxed_in": "r²SCAN+U (U = 1 eV on Np)", "starting_structure": "a guess, made by putting other elements into another crystal's structure, and relaxing or resizing it with learned potentials"}, "ground_state": {"method": "r²SCAN+U", "program": "dft", "energy_above_hull_meV_per_atom": 0, "magnetic_order": "ferromagnetic", "kind_of_order_is_decided_in_this_method": false}, "notes_on_the_results": {"notes": ["At Np the calculation gives a quadrupole coupling eQVzz of +133.29 mm/s, from Vzz = +68.1 along c (towards a neighbouring O) and η = 0.04, with Vzz in 10²¹ V/m².", "No quadrupole coupling is given as a value, since the f shell may be partly filled, and this calculation can't be relied on for which of its orbitals are filled.", "No hyperfine field is given, since at Np it usually comes mostly from the 5f electrons' orbital moment, which needs spin–orbit coupling.", "The remaining notes are on the crystal's structure and ground state.", "The magnetic order is undecided, since the lowest states are too close to rank with confidence.", "An order of the f orbitals strains the crystal by up to 0.4% and shifts atoms by up to 0.03 Å, which is averaged out in the structure that is given.", "The electrons with a U may settle in several states, and this is the lowest that a search found in this cell."]}, "run_times": {"this_property": ["r²SCAN single point (16 atoms, 30 k-points, spin-polarised): 48 s on 4 vCPUs (Intel Xeon).", "r²SCAN single point (16 atoms, 147 k-points, spin-polarised): 48 s on 16 vCPUs (Intel Xeon).", "r²SCAN single point with electric field gradients (16 atoms, 147 k-points, spin-polarised, 800 eV cutoff): 2.2 min on 16 vCPUs (Intel Xeon).", "Together these used 51 vCPU-minutes."]}}